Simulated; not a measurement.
{"material": "SrSnO₃/CaZr₀.₇₅Hf₀.₂₅O₃ on PbHf₀.₅Ti₀.₅O₃(001)", "family": "junctions of perovskite oxides", "design": {"substrate": "PbHf0.5Ti0.5O3", "face": "001", "first": "SrSnO3", "second": "CaZr0.75Hf0.25O3"}, "junction": "SrSnO₃/CaZr₀.₇₅Hf₀.₂₅O₃ on PbHf₀.₅Ti₀.₅O₃(001)", "structure": "perovskite", "substrate": "PbHf₀.₅Ti₀.₅O₃", "face": "(001)", "method": {"program": "dft", "version": "0.2.0 for most permittivities and relaxations of superlattices", "settings": "PAW at 520 eV. Each layer is relaxed in r²SCAN as a strained bulk crystal. Its band edges are those of a dielectric-dependent hybrid, which is PBE0 with its share of exact exchange set once to the inverse of the layer's electronic permittivity in r²SCAN. r²SCAN adds the shifts from a finer k-mesh and from spin–orbit coupling. The potentials at the atoms of an r²SCAN superlattice line up the two layers, whose middles are held while the interfaces relax, and the barriers are the mean of its two interfaces'."}, "check_against_measurements": {"summary": "The barrier for holes was compared with five measured junctions (Schafranek et al., 2011; Treske et al., 2015; Baniecki et al., 2017; Kim et al., 2019; Hoffmann et al., 2026), which are too few for a verdict. Two of the five are photoemission values that their authors think 0.3 and 0.4 eV too small, and two more junctions were left out since laboratories disagree. Its mean error was 0.58 eV in a value, more than the measured values' mean size of 0.34 eV, and 0.43 eV in a change between two junctions, which beats predicting no change (0.73 eV) only through one of the five. Two barriers calculated as 1.1 eV were measured as 0.16 and 0.30 eV, and one calculated as −0.54 eV as 0.15 eV. HSE06, which hadn't been chosen beforehand, did better on the same five, with 0.37 eV in a value and 0.16 eV in a change. The barrier for electrons did worse than predicting no change, with a mean error of 1.2 eV on six junctions, whose values were derived from valence offsets and gaps, or from tunnelling fits that their authors call underestimates (Kim et al., 2017 and 2019; Cho et al., 2021). Alloys and the gaps are unchecked.", "properties": {"barrier for holes": {"bar": "missed, with too few cases, an error in a change of 0.43 eV, against a bar of 0.35 and 0.73 for predicting no change, and an error in a value of 0.58 eV, against a bar of 0.17", "least_change_taken_as_resolved": "0.75 eV"}}, "failed": {"barrier for electrons": "an error in a change of 0.83 eV, against a bar of 0.13 and 0.27 for predicting no change"}}, "warnings": "An alloy is one small ordered cell, the interfaces are undoped, and the atoms don't vibrate. Whether a layer could be grown, or would relax its strain, separate or take another structure, is untested. Each bulk layer keeps a centre of inversion, so a ferroelectric is calculated unpolarised. The superlattice's free planes can polarise. In five junctions with a titanate, barring their moves in the plane changed the r²SCAN line-up by up to 0.05 eV. Relaxed in the DFT code's r²SCAN, eleven alloys' lattice constants lay from 0.1% below to 0.8% above the interpolated ones, so an alloy's strains can be out by that much. Two B cations in equal amounts are in rock-salt order, whose gap may be far from a random alloy's. The layers share an AO plane at one interface and a BO₂ plane at the other, and the barriers are the mean of the two. Those planes leave no charge even where the cations' valences differ, so any electron gas is left out.", "definitions": "The barrier for electrons is the second layer's conduction edge less the first's, and that for holes is the first's valence edge less the second's. Of the four methods, the last is the result, and the only one that the check against measurements speaks of. The substrate only sets the lattice in the plane. Strain is positive under tension, against a lattice that in an alloy is interpolated linearly between calculated ones.", "barriers_from_the_first_layer_into_the_second_eV": {"r²SCAN": {"electrons": 1.845, "holes": -0.01}, "HSE06": {"electrons": 2.085, "holes": -0.099}, "dielectric-dependent hybrid": {"electrons": 2.071, "holes": -0.204}, "that hybrid with spin–orbit coupling": {"electrons": 2.063, "holes": -0.222}}, "calculated_alignment": "staggered (type II)", "layers": [{"material": "SrSnO₃", "is_an_ordered_model_of_an_alloy": false, "strains_along_the_cell_vectors_in_the_plane_percent": [-0.59, -0.59], "principal_strains_in_the_plane_percent": [-0.59, -0.59], "strain_along_the_growth_percent": 0.43, "mean_bonds_A": {"Sn–O": 2.056}, "mean_B_O_B_angles_degrees": {"in the plane": 157.6, "across the plane": 159.1}, "electronic_permittivity_r2scan": 3.96, "share_of_exact_exchange": 0.252, "orbitals_of_the_edges_r2scan": {"valence": {"O 2p": 0.992, "Sr 4p": 0.006}, "conduction": {"O 2s": 0.24, "O 2p": 0.203, "Sn 5s": 0.457, "Sr 4s": 0.008, "Sr 5s": 0.092}}, "gap_eV": {"r²SCAN": 2.714, "HSE06": 3.633, "dielectric-dependent hybrid": 4.378, "that hybrid with spin–orbit coupling": 4.383}, "structure_before_relaxing_A": {"symbols": ["O", "O", "O", "O", "O", "O", "O", "O", "O", "O", "O", "O", "Sn", "Sn", "Sn", "Sn", "Sr", "Sr", "Sr", "Sr"], "cell": [[5.689, 0.0, 0.0], [0.0, 5.689, 0.0], [0.0, 0.0, 8.122989]], "positions": [[1.280025, 1.564475, -0.203063], [4.124525, 1.280025, 0.203063], [1.564475, 4.408975, -0.203063], [4.408975, 4.124525, 0.203063], [0.284466, 0.0, 2.030747], [2.560034, 2.8445, 2.030747], [1.280025, 1.564475, 4.264558], [4.124525, 1.280025, 3.858431], [1.564475, 4.408975, 4.264558], [4.408975, 4.124525, 3.858431], [-0.284466, 0.0, 6.092242], [3.128966, 2.8445, 6.092242], [0.0, 0.0, 0.0], [2.8445, 2.8445, 0.0], [0.0, 0.0, 4.061495], [2.8445, 2.8445, 4.061495], [2.8445, 0.0, 2.030747], [0.0, 2.8445, 2.030747], [2.8445, 0.0, 6.092242], [0.0, 2.8445, 6.092242]]}, "structure_after_relaxing_A": {"symbols": ["O", "O", "O", "O", "O", "O", "O", "O", "O", "O", "O", "O", "Sn", "Sn", "Sn", "Sn", "Sr", "Sr", "Sr", "Sr"], "cell": [[5.689, 0.0, 0.0], [0.0, 5.689, 0.0], [0.0, 0.0, 8.128611]], "positions": [[1.22084, 1.622043, 7.849617], [4.06534, 1.222457, 0.278994], [1.62366, 4.466543, 7.849617], [4.46816, 4.066957, 0.278994], [0.368541, 0.070888, 2.032153], [2.475959, 2.915388, 2.032153], [1.22084, 1.622043, 4.343299], [4.06534, 1.222457, 3.785312], [1.62366, 4.466543, 4.343299], [4.46816, 4.066957, 3.785312], [5.320459, -0.070888, 6.096458], [3.213041, 2.773612, 6.096458], [-0.0, 0.0, -0.0], [2.8445, 2.8445, -0.0], [0.0, 0.0, 4.064305], [2.8445, 2.8445, 4.064305], [2.874819, -0.152324, 2.032153], [-0.030319, 2.692176, 2.032153], [2.814181, 0.152324, 6.096458], [0.030319, 2.996824, 6.096458]]}}, {"material": "CaZr₀.₇₅Hf₀.₂₅O₃", "is_an_ordered_model_of_an_alloy": true, "strains_along_the_cell_vectors_in_the_plane_percent": [0.44, 0.44], "principal_strains_in_the_plane_percent": [0.44, 0.44], "strain_along_the_growth_percent": -0.3, "mean_bonds_A": {"Zr–O": 2.102, "Hf–O": 2.088}, "mean_B_O_B_angles_degrees": {"in the plane": 146.9, "across the plane": 144.3}, "electronic_permittivity_r2scan": 4.22, "share_of_exact_exchange": 0.237, "orbitals_of_the_edges_r2scan": {"valence": {"O 2p": 0.989, "Zr 4p": 0.007}, "conduction": {"O 2p": 0.031, "Zr 4d": 0.84, "Hf 5d": 0.127}}, "gap_eV": {"r²SCAN": 4.549, "HSE06": 5.618, "dielectric-dependent hybrid": 6.245, "that hybrid with spin–orbit coupling": 6.223}, "structure_before_relaxing_A": {"symbols": ["O", "O", "O", "O", "O", "O", "O", "O", "O", "O", "O", "O", "Zr", "Zr", "Zr", "Hf", "Ca", "Ca", "Ca", "Ca"], "cell": [[5.689, 0.0, 0.0], [0.0, 5.689, 0.0], [0.0, 0.0, 7.988862]], "positions": [[1.280025, 1.564475, -0.199724], [4.124525, 1.280025, 0.199724], [1.564475, 4.408975, -0.199724], [4.408975, 4.124525, 0.199724], [0.284446, 0.0, 1.997215], [2.560054, 2.8445, 1.997215], [1.280025, 1.564475, 4.194155], [4.124525, 1.280025, 3.794707], [1.564475, 4.408975, 4.194155], [4.408975, 4.124525, 3.794707], [-0.284446, 0.0, 5.991646], [3.128946, 2.8445, 5.991646], [0.0, 0.0, 0.0], [2.8445, 2.8445, 0.0], [0.0, 0.0, 3.994431], [2.8445, 2.8445, 3.994431], [2.8445, 0.0, 1.997215], [0.0, 2.8445, 1.997215], [2.8445, 0.0, 5.991646], [0.0, 2.8445, 5.991646]]}, "structure_after_relaxing_A": {"symbols": ["O", "O", "O", "O", "O", "O", "O", "O", "O", "O", "O", "O", "Zr", "Zr", "Zr", "Hf", "Ca", "Ca", "Ca", "Ca"], "cell": [[5.689, 0.0, 0.0], [-0.0, 5.689, 0.0], [0.00183, 0.006586, 7.985983]], "positions": [[1.135509, 1.716461, 7.536875], [3.978431, 1.135356, 0.446988], [1.712399, 4.56023, 7.538996], [4.555321, 3.979125, 0.449108], [0.60535, 0.230458, 1.997564], [2.245384, 3.070074, 2.00602], [1.152634, 1.706983, 4.436131], [3.983147, 1.153561, 3.550515], [1.707683, 4.542025, 4.435468], [4.538197, 3.988604, 3.549852], [5.08548, -0.223871, 5.988419], [3.445446, 2.625512, 5.979964], [-0.0, 0.0, -0.0], [2.8445, 2.8445, -0.0], [0.000915, 0.003293, 3.992992], [2.845415, 2.847793, 3.992992], [2.905249, -0.258466, 2.003662], [-0.059487, 2.588208, 2.002539], [2.785581, 0.265052, 5.982321], [0.061317, 3.107379, 5.983444]]}}], "superlattice": {"thicknesses_A": {"CaZr₀.₇₅Hf₀.₂₅O₃": 22.0, "SrSnO₃": 26.4}, "atoms_held": [1, 3, 6, 8, 11, 14, 17, 20, 23, 26, 29, 31, 34, 36, 39, 42, 45, 48, 51, 53, 56, 59, 63, 66, 70, 73, 76, 79, 82, 85, 89, 92, 95, 98, 102, 105, 108, 111, 115, 118], "structure_before_relaxing_A": {"symbols": ["O", "O", "O", "O", "O", "O", "O", "O", "O", "O", "O", "O", "O", "O", "O", "O", "O", "O", "O", "O", "O", "O", "O", "O", "O", "O", "O", "O", "O", "O", "O", "O", "O", "Zr", "Zr", "Zr", "Zr", "Zr", "Zr", "Zr", "Zr", "Hf", "Hf", "Hf", "Ca", "Ca", "Ca", "Ca", "Ca", "Ca", "Ca", "Ca", "Ca", "Ca", "Ca", "O", "O", "O", "O", "O", "O", "O", "O", "O", "O", "O", "O", "O", "O", "O", "O", "O", "O", "O", "O", "O", "O", "O", "O", "O", "O", "O", "O", "O", "O", "O", "O", "O", "O", "O", "O", "O", "O", "O", "Sn", "Sn", "Sn", "Sn", "Sn", "Sn", "Sn", "Sn", "Sn", "Sn", "Sn", "Sn", "Sn", "Sr", "Sr", "Sr", "Sr", "Sr", "Sr", "Sr", "Sr", "Sr", "Sr", "Sr", "Sr", "Sr"], "cell": [[5.689, 0.0, 0.0], [-0.0, 5.689, 0.0], [0.005033, 0.018112, 48.379439]], "positions": [[1.138711, 1.727986, 47.930331], [1.135509, 1.716461, 7.536875], [1.137339, 1.723047, 15.522858], [3.980261, 1.141942, 8.432971], [3.982091, 1.148528, 16.418954], [1.715601, 4.571755, 47.932452], [1.712399, 4.56023, 7.538996], [1.714229, 4.566816, 15.524979], [4.557151, 3.985711, 8.435091], [4.558981, 3.992297, 16.421074], [0.60535, 0.230458, 1.997564], [0.60718, 0.237044, 9.983547], [0.60901, 0.24363, 17.96953], [2.245384, 3.070074, 2.00602], [2.247214, 3.07666, 9.992003], [2.249044, 3.083246, 17.977986], [1.152634, 1.706983, 4.436131], [1.154464, 1.713569, 12.422114], [1.156294, 1.720155, 20.408097], [3.983147, 1.153561, 3.550515], [3.984977, 1.160147, 11.536498], [3.986807, 1.166733, 19.522481], [1.707683, 4.542025, 4.435468], [1.709513, 4.548611, 12.421451], [1.711343, 4.555197, 20.407434], [4.538197, 3.988604, 3.549852], [4.540027, 3.99519, 11.535835], [4.541857, 4.001776, 19.521818], [5.08548, 5.465129, 5.988419], [5.08731, 5.471715, 13.974402], [3.445446, 2.625512, 5.979964], [3.447276, 2.632098, 13.965947], [3.449106, 2.638684, 21.95193], [-0.0, -0.0, -0.0], [0.00183, 0.006586, 7.985983], [0.00366, 0.013172, 15.971966], [2.84633, 2.851086, 7.985983], [2.84816, 2.857672, 15.971966], [0.000915, 0.003293, 3.992992], [0.002745, 0.009879, 11.978975], [0.004575, 0.016465, 19.964958], [2.845415, 2.847793, 3.992992], [2.847245, 2.854379, 11.978975], [2.849075, 2.860965, 19.964958], [2.905249, 5.430534, 2.003662], [2.907079, 5.43712, 9.989645], [2.908909, 5.443706, 17.975628], [5.629513, 2.588208, 2.002539], [5.631343, 2.594794, 9.988522], [5.633173, 2.60138, 17.974505], [2.785581, 0.265052, 5.982321], [2.787411, 0.271638, 13.968304], [0.061317, 3.107379, 5.983444], [0.063147, 3.113965, 13.969427], [0.064977, 3.120551, 21.95541], [1.225873, 1.640154, 23.714612], [1.225873, 1.640155, 31.843223], [1.225873, 1.640154, 39.971834], [4.070373, 1.240568, 24.2726], [4.070373, 1.240568, 32.401211], [4.070373, 1.240568, 40.529822], [4.06534, 1.222457, 0.278994], [1.628692, 4.484654, 23.714612], [1.628692, 4.484654, 31.843223], [1.628692, 4.484654, 39.971834], [4.473193, 4.085068, 24.2726], [4.473193, 4.085068, 32.401211], [4.473193, 4.085068, 40.529822], [4.46816, 4.066957, 0.278994], [0.373574, 0.089, 26.025759], [0.373574, 0.089, 34.15437], [0.373574, 0.089, 42.282981], [2.480992, 2.9335, 26.025759], [2.480992, 2.9335, 34.15437], [2.480992, 2.9335, 42.282981], [1.225873, 1.640154, 28.336905], [1.225873, 1.640154, 36.465516], [1.225873, 1.640154, 44.594127], [4.070373, 1.240568, 27.778918], [4.070373, 1.240568, 35.907529], [4.070373, 1.240568, 44.03614], [1.628692, 4.484654, 28.336905], [1.628692, 4.484654, 36.465516], [1.628692, 4.484654, 44.594127], [4.473193, 4.085068, 27.778918], [4.473193, 4.085068, 35.907529], [4.473193, 4.085068, 44.03614], [5.325492, 5.636224, 21.961453], [5.325492, 5.636224, 30.090064], [5.325492, 5.636224, 38.218675], [5.325492, 5.636224, 46.347286], [3.218073, 2.791724, 30.090064], [3.218073, 2.791724, 38.218675], [3.218073, 2.791724, 46.347286], [0.005033, 0.018111, 23.993606], [0.005033, 0.018111, 32.122217], [0.005033, 0.018111, 40.250828], [2.849532, 2.862612, 23.993606], [2.849532, 2.862612, 32.122217], [2.849532, 2.862612, 40.250828], [2.8445, 2.8445, 0.0], [0.005033, 0.018111, 28.057911], [0.005033, 0.018111, 36.186522], [0.005033, 0.018111, 44.315133], [2.849532, 2.862611, 28.057911], [2.849532, 2.862612, 36.186522], [2.849533, 2.862612, 44.315133], [2.879852, 5.554788, 26.025759], [2.879851, 5.554788, 34.15437], [2.879852, 5.554788, 42.282981], [5.663714, 2.710287, 26.025759], [5.663714, 2.710287, 34.15437], [5.663714, 2.710287, 42.282981], [2.819214, 0.170436, 21.961453], [2.819214, 0.170436, 30.090064], [2.819214, 0.170436, 38.218675], [2.819214, 0.170436, 46.347286], [0.035352, 3.014936, 30.090064], [0.035352, 3.014936, 38.218675], [0.035352, 3.014936, 46.347286]]}, "structure_after_relaxing_A": {"symbols": ["O", "O", "O", "O", "O", "O", "O", "O", "O", "O", "O", "O", "O", "O", "O", "O", "O", "O", "O", "O", "O", "O", "O", "O", "O", "O", "O", "O", "O", "O", "O", "O", "O", "Zr", "Zr", "Zr", "Zr", "Zr", "Zr", "Zr", "Zr", "Hf", "Hf", "Hf", "Ca", "Ca", "Ca", "Ca", "Ca", "Ca", "Ca", "Ca", "Ca", "Ca", "Ca", "O", "O", "O", "O", "O", "O", "O", "O", "O", "O", "O", "O", "O", "O", "O", "O", "O", "O", "O", "O", "O", "O", "O", "O", "O", "O", "O", "O", "O", "O", "O", "O", "O", "O", "O", "O", "O", "O", "O", "Sn", "Sn", "Sn", "Sn", "Sn", "Sn", "Sn", "Sn", "Sn", "Sn", "Sn", "Sn", "Sn", "Sr", "Sr", "Sr", "Sr", "Sr", "Sr", "Sr", "Sr", "Sr", "Sr", "Sr", "Sr", "Sr"], "cell": [[5.689, 0.0, 0.0], [0.0, 5.689, 0.0], [0.005033, 0.018112, 48.379439]], "positions": [[1.186718, 1.708856, 48.054166], [1.135509, 1.716461, 7.536875], [1.140635, 1.721417, 15.509601], [3.980261, 1.141942, 8.432971], [3.975716, 1.146293, 16.421489], [1.688501, 4.535712, 48.071624], [1.712399, 4.56023, 7.538996], [1.711391, 4.567968, 15.532628], [4.557151, 3.985711, 8.435091], [4.561004, 3.995121, 16.429679], [0.571585, 0.226646, 2.010567], [0.60718, 0.237044, 9.983547], [0.600243, 0.273754, 17.967878], [2.268594, 3.057396, 2.010292], [2.247214, 3.07666, 9.992003], [2.255715, 3.064116, 17.970902], [1.153591, 1.699531, 4.438246], [1.154464, 1.713569, 12.422114], [1.107342, 1.77586, 20.398732], [3.964221, 1.133821, 3.549132], [3.984977, 1.160147, 11.536498], [3.969867, 1.174699, 19.569309], [1.70101, 4.532467, 4.429257], [1.709513, 4.548611, 12.421451], [1.705644, 4.571551, 20.280735], [4.552959, 3.970162, 3.552996], [4.540027, 3.99519, 11.535835], [4.513229, 4.034064, 19.550898], [5.077501, 5.462134, 5.992278], [5.08731, 5.471715, 13.974402], [3.448918, 2.621604, 5.979384], [3.447276, 2.632098, 13.965947], [3.367336, 2.786406, 21.987879], [0.022182, 0.004547, 0.023212], [0.00183, 0.006586, 7.985983], [-0.001188, 0.02278, 15.970028], [2.84633, 2.851086, 7.985983], [2.849185, 2.858306, 15.96882], [-0.012513, 0.004472, 4.003491], [0.002745, 0.009879, 11.978975], [0.016789, 0.027665, 19.952857], [2.851875, 2.845288, 3.995964], [2.847245, 2.854379, 11.978975], [2.822154, 2.861762, 19.956527], [2.882256, 5.438742, 1.966594], [2.907079, 5.43712, 9.989645], [2.899866, 5.442743, 17.992462], [5.635681, 2.604749, 1.974042], [5.631343, 2.594794, 9.988522], [5.631393, 2.626524, 18.003202], [2.777347, 0.264165, 5.975986], [2.787411, 0.271638, 13.968304], [0.064784, 3.106982, 5.979009], [0.063147, 3.113965, 13.969427], [0.043724, 3.101666, 22.04786], [1.181454, 1.675809, 23.634419], [1.225873, 1.640155, 31.843223], [1.227635, 1.641282, 39.970435], [4.040394, 1.211951, 24.307824], [4.070373, 1.240568, 32.401211], [4.073198, 1.244646, 40.528703], [4.002343, 1.19583, 0.386186], [1.61469, 4.464465, 23.692197], [1.628692, 4.484654, 31.843223], [1.628239, 4.485702, 39.969386], [4.475309, 4.074561, 24.331401], [4.473193, 4.085068, 32.401211], [4.472946, 4.089299, 40.52757], [4.495226, 4.021709, 0.391577], [0.398028, 0.105748, 26.022726], [0.373574, 0.089, 34.15437], [0.37987, 0.092932, 42.280366], [2.463561, 2.916129, 26.024302], [2.480992, 2.9335, 34.15437], [2.479065, 2.940786, 42.283082], [1.232319, 1.629602, 28.352994], [1.225873, 1.640154, 36.465516], [1.241491, 1.638514, 44.594408], [4.077205, 1.237118, 27.781926], [4.070373, 1.240568, 35.907529], [4.079432, 1.256538, 44.01807], [1.628448, 4.475945, 28.336886], [1.628692, 4.484654, 36.465516], [1.627153, 4.485072, 44.600493], [4.471166, 4.084468, 27.77369], [4.473193, 4.085068, 35.907529], [4.471953, 4.09529, 44.017597], [5.286306, 5.506085, 21.99845], [5.325696, 5.630012, 30.089931], [5.325492, 5.636224, 38.218675], [5.322665, 5.643935, 46.333778], [3.22047, 2.791901, 30.08943], [3.218073, 2.791724, 38.218675], [3.256723, 2.78896, 46.358911], [-0.007298, 0.017962, 23.998843], [0.005033, 0.018111, 32.122217], [0.006308, 0.020317, 40.24906], [2.859855, 2.858065, 23.989095], [2.849532, 2.862612, 32.122217], [2.849931, 2.86523, 40.251709], [2.826347, 2.848263, 0.031012], [0.010165, 0.013866, 28.057949], [0.005033, 0.018111, 36.186522], [0.003357, 0.025863, 44.30818], [2.84935, 2.853181, 28.056322], [2.849532, 2.862612, 36.186522], [2.859352, 2.872305, 44.318671], [2.888994, 5.528766, 26.048038], [2.879851, 5.554788, 34.15437], [2.881675, 5.559643, 42.278822], [5.662879, 2.699861, 26.03099], [5.663714, 2.710287, 34.15437], [5.666508, 2.714403, 42.275334], [2.8171, 0.201113, 22.022503], [2.820554, 0.166689, 30.09209], [2.819214, 0.170436, 38.218675], [2.820047, 0.202126, 46.323237], [0.03553, 3.012926, 30.092263], [0.035352, 3.014936, 38.218675], [0.048796, 3.035288, 46.310462]]}}, "run_times": ["r²SCAN relaxation of a strained layer in the DFT code, 4 runs (20 atoms): 45 to 98 s each on 16 vCPUs (AMD EPYC, Intel Xeon).", "r²SCAN bands and permittivity of a strained layer in the DFT code, 2 runs (20 atoms): 74 to 134 s each on 16 vCPUs (AMD EPYC).", "r²SCAN, HSE06, dielectric-dependent hybrid and spin–orbit levels of a strained layer in the DFT code, 2 runs (20 atoms): 316 to 326 s each on 16 vCPUs (Intel Xeon).", "r²SCAN relaxation of the superlattice (120 atoms): 297 s on 16 vCPUs (Intel Xeon)."]}